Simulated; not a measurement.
{"formula": "Sr7Nb6O21", "space_group": "R-3", "property": "surface energy and work function", "of": {"face": "(0 0 0 1)", "termination": "Sr, with 3 O at 0.59 Å beneath it as cut"}, "method": {"name": "r²SCAN on a slab", "program": "dft", "known_error": "In our r²SCAN tests, work functions were 0.2 eV too low on average and up to 0.7 (37 faces of 16 crystals), and five elements' mean surface energies within 21% of measurement; compounds' are untested."}, "notes": ["The surface stress is rough: in our test on one face of a metal, it went from 0.8 to 1.9 N/m with the mesh and the thickness.", "The cut breaks 21.5 Sr–O (2.58 Å) bonds per nm², for the two new faces together.", "The slab is bare and stoichiometric. A learned potential (PET-OMat) chose its cut and starting positions, from which r²SCAN relaxed it. A reconstruction may have been missed, and no other thickness was tried."], "structure": {"cell": {"a": 5.679, "c": 48.53}, "sites": [["Sr", "3a", 0, 0, 0], ["Sr", "6c", 0, 0, 0.1525], ["Sr", "6c", 0, 0, 0.2327], ["Sr", "6c", 0, 0, 0.3837], ["Nb", "6c", 0, 0, 0.0728], ["Nb", "6c", 0, 0, 0.3095], ["Nb", "6c", 0, 0, 0.457], ["O", "9e", 0.5, 0, 0], ["O", "18f", 0.0048, 0.4623, 0.2398], ["O", "18f", 0.001, 0.4388, 0.1404], ["O", "18f", 0.0054, 0.5243, 0.6196]], "relaxed_in": "r²SCAN", "starting_structure": "a measured one from the Crystallography Open Database", "slab": {"atoms": 34, "thickness_A": 16.2, "surface_cell": {"a": 5.68, "b": 5.68, "gamma": 120.0}}}, "values": {"surface_energy_J_per_m2": 0.78, "work_function_eV": 2.32, "tensile_surface_stress_averaged_over_directions_N_per_m": -0.9, "outer_atoms_move_out_from_slab_middle_A": {"Sr": -0.39}}, "ground_state": {"method": "r²SCAN", "program": "dft", "energy_above_hull_meV_per_atom": 0, "magnetic_order": "none"}, "notes_on_the_results": {"notes": ["The remaining notes are on the crystal's structure and ground state.", "The ground state's Fermi level lies about 0.4 eV above a gap of about 3.0 eV, with 2 electrons between them for every 34 atoms."]}, "run_times": {"this_property": ["The learned potential PET-OMat, first guess at the structure, which DFT may not use (34 atoms): 12 s on 4 vCPUs (AMD EPYC).", "The learned potential PET-OMat, screening and relaxations of candidate slabs, 6 runs: from 8 s (at most 96 atoms) to 13 min (at most 173 atoms, 13 faces) on 16 vCPUs, summing to 20 min.", "r²SCAN relaxation in a fixed cell, 4 runs (cell with vacuum): from 23 s (34 atoms, 49 k-points, 7 steps) to 15 min (102 atoms, 21 k-points, 13 steps) on 16 vCPUs (AMD EPYC), summing to 27 min.", "r²SCAN single point, 7 runs: from 20 s (34 atoms, 100 k-points, cell with vacuum) to 7.6 min (102 atoms, 40 k-points, cell with vacuum) on 16 vCPUs (AMD EPYC), summing to 25 min.", "Together these used 19 vCPU-hours.", "These runs were for 4 cuts of its faces together."]}}